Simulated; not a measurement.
{"formula": "BaZn(CO3)2", "space_group": "R-3", "property": "surface energy and band edges", "of": {"face": "(0 0 0 1)", "termination": "half a plane of Zn, with CO3 at 1.25 Å beneath it as cut"}, "method": {"name": "r²SCAN on a slab, with HSE06 for the band edges that are marked so", "program": "dft", "known_error": "In our tests on ten faces, ionisation energies were on average 0.4 eV off in HSE06 and 0.8 in r²SCAN, and up to 1.1 and 1.7 too low (MgO), and seven faces' affinities 0.3 and 0.4 eV off on average, and up to 0.9 and 1.2; the surface energy is untested."}, "notes": ["The band edges are the crystal's own, and leave out the face's states in the gap.", "The cut leaves half of one plane on each side, and a face that ends in a whole plane can have very different values.", "The cut breaks 13.8 Zn–O (2.08 Å) bonds per nm², for the two new faces together.", "The slab is bare and stoichiometric. A learned potential (PET-OMat) chose its cut and starting positions, from which r²SCAN relaxed it, with its middle held. A reconstruction may have been missed.", "The remaining notes are on the crystal's structure and ground state.", "The gap in r²SCAN is typically 20 to 30% too narrow, by our tests."], "caution": "Some of these results are doubtful; see the notes after them.", "structure": {"cell": {"a": 5.015, "c": 17.078}, "sites": [["Ba", "3a", 0, 0, 0], ["Zn", "3b", 0, 0, 0.5], ["C", "6c", 0, 0, 0.2378], ["O", "18f", 0.0442, 0.4673, 0.9069]], "relaxed_in": "r²SCAN", "starting_structure": "a calculated one, made by putting other elements into a structure from the Materials Project or the Crystallography Open Database and relaxing it with the learned potential PET-OMat", "slab": {"atoms": 80, "thickness_A": 22.8, "surface_cell": {"a": 5.01, "b": 8.69, "gamma": 90.0}}}, "values": {"surface_energy_J_per_m2": 0.54, "ionisation_energy_eV": 6.73, "electron_affinity_eV": 2.19, "ionisation_energy_hse06_eV": 7.62, "electron_affinity_hse06_eV": 1.75, "gap_at_face_eV": 4.43, "filled_surface_states_above_valence_top_eV": 0.12, "tensile_surface_stress_averaged_over_directions_N_per_m": 1.0, "outer_atoms_move_out_from_slab_middle_A": {"Zn": -0.37}}, "ground_state": {"method": "r²SCAN", "program": "dft", "energy_above_hull_meV_per_atom": 25, "magnetic_order": "none"}, "notes_on_the_results": {"notes": ["Relaxing moves O atoms by up to 1.9 Å, so the values are of a face that has rearranged, and may no longer end as it was cut."]}, "run_times": {"this_property": ["The learned potential PET-OMat, first guess at the structure, which DFT may not use (10 atoms): 7 s on 4 vCPUs (Intel Xeon).", "The learned potential PET-OMat, screening and relaxations of candidate slabs, 3 runs (at most 128 atoms): from 4.2 min (1 face) to 19 min (13 faces) on 16 vCPUs (AMD EPYC), summing to 28 min.", "r²SCAN relaxation in a fixed cell, 2 runs (cell with vacuum): 23 s (40 atoms, 8 k-points, 7 steps) and 36 s (30 atoms, 12 k-points, 9 steps) on 16 vCPUs (AMD EPYC).", "r²SCAN single point, 4 runs: from 5 s (10 atoms, 96 k-points) to 37 s (30 atoms, 16 k-points, cell with vacuum) on 4 vCPUs, summing to 79 s.", "r²SCAN relaxation in a fixed cell, 5 runs (cell with vacuum): from 28 s (50 atoms, 12 k-points, 7 steps) to 45 s (60 atoms, 8 k-points, 11 steps) on 16 vCPUs (AMD EPYC), summing to 3.2 min.", "r²SCAN single point, 6 runs (cell with vacuum): from 12 s (60 atoms, 6 k-points) to 36 s (80 atoms, 12 k-points) on 16 vCPUs (AMD EPYC), summing to 2.1 min.", "r²SCAN single point, 3 runs: from 21 s (20 atoms, 60 k-points) to 28 s (40 atoms, 6 k-points, cell with vacuum) on 4 vCPUs (AMD EPYC), summing to 74 s.", "r²SCAN single point with band energies, 3 runs (bands at 29 k-points, cell with vacuum): from 38 s (50 atoms, 16 k-points) to 86 s (80 atoms, 12 k-points) on 16 vCPUs (AMD EPYC), summing to 3.0 min.", "r²SCAN single point with band energies, 2 runs (10 atoms, bands at 1 k-point): 6 s (50 k-points) and 7 s (4×4×4 k-mesh) on 4 vCPUs (AMD EPYC).", "HSE06 single point with band energies (10 atoms, 50 k-points, bands at 3 k-points): 10 s on 16 vCPUs (AMD EPYC).", "HSE06 single point, 3 runs (6 k-points, cell with vacuum): from 30 s (30 atoms) to 64 s (60 atoms) on 16 vCPUs, summing to 2.5 min.", "Together these used 11 vCPU-hours.", "These runs were for 4 cuts of its faces together."]}}